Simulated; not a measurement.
{"formula": "Rh2(SO4)3", "space_group": "R-3", "property": "refractive index and optical absorption", "method": {"name": "r²SCAN by independent particles, moved to HSE06's gap, without excitons, local fields, phonons or spin–orbit coupling", "program": "dft", "known_error": "In our tests on 54 crystals with direct gaps over 1.2 eV, it missed the refractive index measured below the gap by 3% on average, while Abbe numbers were about a quarter too high, and absorption near the edge was often only half the measured."}, "notes": ["If this gap lies between the filled and the empty d levels of Rh, excitations within that shell can absorb light far below it.", "The onsets share the error of HSE06's gap. In our tests on 13 compounds of Ru, Rh or Os without moments, to which it gave under 2.3 eV, HSE06's gap was always wider than the measured one, by 0.35 eV on average.", "Coordinates of k are in the reciprocal axes of the conventional cell.", "The remaining notes are on the crystal's structure and ground state.", "In our tests on compounds of Rh, Ir, Pd, Pt or Au with oxygen or a halogen, the gap in r²SCAN was typically 30 to 50% narrower than HSE06's, which may itself be too wide."], "structure": {"cell": {"a": 8.128, "c": 22.187}, "sites": [["Rh", "6c", 0, 0, 0.1432], ["Rh", "6c", 0, 0, 0.346], ["S", "18f", 0.0021, 0.2933, 0.7495], ["O", "18f", 0.0021, 0.7873, 0.1909], ["O", "18f", 0.0529, 0.2163, 0.0869], ["O", "18f", 0.0976, 0.2357, 0.3999], ["O", "18f", 0.0963, 0.5279, 0.3701]], "relaxed_in": "r²SCAN", "starting_structure": "a calculated one from the Materials Cloud three-dimensional crystals database, as copied in the data set Massive Atomic Diversity"}, "values": {"refractive_index_at_long_wavelengths": 1.94, "electronic_permittivity": 3.77, "refractive_index_at_589_nm": 2.01, "refractive_index_at_589_nm_by_polarisation": {"across c": 2.02, "along c": 2.0}, "birefringence_at_long_wavelengths": 0.018, "birefringence_at_589_nm": 0.023, "abbe_number": 17, "onset_of_direct_absorption_at_1_per_μm_eV": 3.66, "onset_above_band_gap_eV": 0.04, "onset_of_direct_absorption_at_10_per_μm_eV": 3.74, "direct_absorption_at_589_nm_per_μm": 0, "efficiency_of_an_ideal_solar_cell_0.5_μm_thick_by_direct_absorption_percent": 0.7}, "ground_state": {"method": "r²SCAN", "program": "dft", "energy_above_hull_meV_per_atom": 0, "magnetic_order": "none"}, "notes_on_the_results": {"notes": ["Every transition is moved up by 1.64 eV, which makes the least direct gap 3.66 eV, as in HSE06. The band gap in HSE06 is 3.62 eV, and without phonons nothing is absorbed between the two.", "The transition across r²SCAN's least direct gap, at a point near k = (0, 0.37, 0.57), is weak: its Kane energy 2|p|²/m is 0.02 eV, as a mean over polarisations (0.02 across c and 0.01 along c). The first transition at that point whose mean Kane energy is 1 eV or more lies 2.36 eV higher. But absorption is strong just above that gap, so the transition across the least direct gap doesn't describe the edge.", "The polarisations' onsets lie close together: their spread, from where one reaches 1 per μm to where all do, is 0.04 eV.", "Up to 11 eV, the mean ε₂, smoothed, has peaks of 4.1 at 4.5 eV, 4.4 at 6.2 eV, 2.5 at 7.7 eV and 1.4 at 9.0 eV."]}, "run_times": {"this_property": ["HSE06 single point with band energies (34 atoms, 25 k-points, bands at 2 k-points): 38 s on 16 vCPUs (AMD EPYC).", "r²SCAN single point with independent-particle optics, 2 runs (34 atoms, 50 k-points): 16 s (1 k-point for the optics, 67 empty bands) and 2.7 min (115 empty bands) on 16 vCPUs (AMD EPYC).", "Together these used 57 vCPU-minutes."]}}